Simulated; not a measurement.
{"material": "amorphous SiO₂/largely crystalline HfO₂ with an oxide layer of 50% P and 50% Y", "family": "dipole layers between amorphous silica and largely crystalline hafnia", "design": {"dopant": "P", "codopant": "Y", "share": 50}, "added_cations_1e14_per_cm2": {"P": 3.63, "Y": 3.63}, "method": "Learned potentials made this structure. NEP89 quenched the two films, and PET-MAD relaxed them, and then, with every mass set to 25 u, melted the middle of the stack at 5000 K, held it at 3200 K for 4.5 ps, cooled it to 1400 K in 9 ps and then to 100 K, and relaxed it. r²SCAN at 500 eV (PAW, Γ point, dipole correction) then relaxed it for up to 12 steps, towards 0.12 eV/Å. Atoms tagged 0 stayed where the potentials put them, and those tagged 2 moved as one body. A threshold shift is the vacuum step of a blank, which is the same stack with a layer of HfO₂, less this stack's. In trials with P alone, no chain of bonds joined the silica to the hafnia in 3 of 16 cells. The shift of such a cell is that of two separate faces with the oxide between them, and not of a bonded gate stack.", "check_against_measurements": "This method missed its check: for six elements, differences between mean shifts were 0.32 V off, where 0.25 was allowed and predicting no change gives 0.44. That supports a large change's direction, and not its size. The other quantities are unchecked. No measured shift was compared for P. Measured with Y alone, in other stacks: −0.14 V for 0.1 nm of its oxide, and −0.22 V for 0.7 nm (Zheng et al., IEEE Transactions on Electron Devices, 2022).", "limits": "There is no silicon channel, gate metal or fixed charge, and the layer was put at the interface by hand. The potentials have no explicit long-range electrostatics. PET-MAD's energies favour large dipoles more than r²SCAN's do, so it probably exaggerates differences between layers. The slab's free faces can set its gap.", "note": "This is one small glass. Its step scatters by about 0.8 V from glass to glass, so only the mean of many is a prediction. A state's shares are as the DFT code divides it among the atoms, and another division would give other shares.", "caution": "Some of these results are doubtful; see the notes after them.", "zero_of_the_shifts": "The blank only adds HfO₂ to HfO₂, which should shift nothing, yet its vacuum step lies 0.26 ± 0.05 V from that of the stack with no layer, for an unknown cause. So the zero of these shifts is unsure by about that much, and those from the blank were mostly more negative than the measured ones.", "threshold_shift_of_all_cells_V": {"mean": -0.352, "standard_error": 0.103, "cells": 126, "mean_from_the_stack_with_no_layer": -0.091}, "r2SCAN": {"vacuum_step_hafnia_less_silica_eV": -1.954, "slab_gap_eV": 4.353, "highest_filled_state_shares": {"O": 0.94, "Si": 0.04, "Hf": 0.0, "Y": 0.01, "P": 0.0}, "lowest_empty_state_shares": {"O": 0.4, "Si": 0.0, "Hf": 0.6, "Y": 0.0, "P": 0.0}, "threshold_shift_V": 0.492, "largest_force_left_eV_per_angstrom": 0.16, "dopants": {"P": {"effective_coordination_number": 3.97, "oxygen_bond_angstrom": 1.545, "share_of_its_oxygens_on_Si": 0.12, "share_of_its_oxygens_on_Hf": 0.56}, "Y": {"effective_coordination_number": 5.29, "oxygen_bond_angstrom": 2.24, "share_of_its_oxygens_on_Si": 0.1, "share_of_its_oxygens_on_Hf": 0.65}}, "Si_O_Si_bridges": 46, "oxygens_on_one_Si": 4, "O_O_bonds": 0}, "structure_from_the_learned_potentials": {"cell_angstrom": [10.5, 10.5, 30.0], "elements": "O Si O O O O O O O O O O O Si Si Si O O Si Si O O O O Si Si O Si Si O Si O Si O O O O Si O Si Si O O O Si O O O O O Si O O O O O O O Si O Si O Si O O Si Si Si Si O O O Hf O O Hf Hf O O O O O O O O O O O O Hf O O O Hf O Hf O O O O O O Hf O Hf O O Hf Hf Hf O O Hf O O O Hf Hf O O O O Hf O Hf Hf O Hf O Hf O Hf O O Hf Hf O O O Hf O O O Hf Y O P O O O O Y Y O O O O O O P P O P O O O Y O", "tags": "011001110001000011001101111100011001001110000010100101100001111000110011111211222221112122211112112122211122112122221122112121221122211222111212111111111111111111111111", "positions_angstrom": [[9.02, 7.674, 6.178], [8.254, 8.879, 12.456], [3.384, 7.657, 10.563], [6.569, 7.898, 8.787], [5.704, 0.952, 7.829], [2.516, 8.527, 12.755], [6.507, 6.506, 15.239], [2.244, 1.753, 9.976], [7.184, 9.766, 6.24], [5.627, 4.313, 5.611], [6.888, 3.154, 7.496], [10.328, 2.089, 11.464], [9.786, 10.264, 6.137], [10.114, 6.482, 6.516], [3.222, 9.884, 6.458], [6.782, 3.162, 5.868], [1.864, 3.664, 11.787], [1.537, 5.971, 13.205], [4.653, 4.762, 6.877], [9.652, 3.538, 6.152], [5.841, 6.207, 10.59], [1.149, 6.022, 10.701], [3.261, 10.345, 8.01], [5.877, 2.817, 9.833], [4.676, 5.472, 11.44], [2.519, 6.444, 9.936], [2.015, 9.764, 10.257], [1.003, 5.028, 12.014], [9.175, 4.836, 8.774], [6.327, 1.685, 5.377], [5.993, 0.391, 6.305], [6.747, 10.22, 10.041], [3.066, 9.064, 11.274], [0.166, 2.249, 6.01], [3.303, 5.57, 6.453], [10.006, 4.567, 12.474], [5.41, 5.811, 7.843], [2.508, 6.942, 6.87], [4.442, 9.88, 11.405], [6.237, 2.914, 11.401], [7.641, 8.948, 9.488], [2.224, 7.022, 8.462], [3.272, 8.268, 6.377], [9.987, 6.098, 8.108], [8.67, 9.215, 6.668], [1.891, 0.118, 5.836], [8.379, 8.418, 10.863], [4.352, 3.371, 7.714], [5.85, 1.471, 11.972], [10.084, 5.055, 5.705], [0.534, 0.724, 6.54], [9.729, 4.176, 10.09], [1.067, 7.062, 6.158], [1.916, 1.016, 12.546], [7.822, 3.17, 11.675], [8.748, 9.251, 8.29], [8.274, 3.358, 5.296], [9.363, 3.619, 7.735], [5.638, 2.512, 8.302], [5.316, 4.092, 12.017], [5.959, 10.438, 11.47], [4.084, 6.299, 12.749], [9.396, 3.431, 11.472], [4.597, 10.316, 5.737], [0.81, 0.624, 8.169], [6.348, 6.304, 9.043], [1.523, 2.095, 11.436], [2.747, 7.013, 13.369], [2.168, 0.381, 9.059], [7.698, 5.417, 9.038], [9.517, 9.64, 13.058], [3.538, 5.207, 10.275], [0.665, 7.406, 19.629], [9.826, 6.109, 18.884], [5.642, 9.046, 18.914], [2.097, 0.75, 24.271], [2.146, 10.327, 20.553], [9.125, 3.63, 18.977], [3.846, 7.148, 24.703], [3.846, 9.955, 24.644], [7.345, 9.957, 24.651], [7.348, 1.899, 24.702], [3.846, 4.706, 24.649], [7.224, 8.818, 21.031], [7.391, 3.62, 21.04], [5.27, 6.507, 19.225], [9.086, 4.752, 22.695], [2.011, 3.609, 18.857], [9.095, 7.474, 22.888], [9.096, 0.752, 24.274], [5.595, 10.0, 22.69], [6.101, 3.964, 18.793], [3.93, 4.065, 20.993], [5.491, 10.24, 20.618], [0.268, 8.783, 21.035], [2.097, 6.0, 24.276], [2.491, 6.469, 19.642], [7.052, 0.972, 20.428], [9.085, 10.001, 22.69], [1.771, 0.781, 18.393], [7.344, 4.708, 24.657], [5.595, 4.752, 22.694], [5.598, 0.751, 24.275], [4.385, 3.9, 16.612], [5.783, 4.882, 20.52], [3.87, 8.756, 20.923], [3.846, 1.896, 24.701], [0.347, 3.337, 23.176], [9.342, 5.758, 16.97], [7.399, 2.392, 19.041], [2.094, 4.748, 22.693], [7.518, 6.142, 20.594], [3.848, 8.586, 23.173], [2.097, 2.222, 22.884], [5.596, 7.473, 22.89], [2.094, 9.997, 22.688], [2.081, 4.744, 20.584], [9.183, 4.932, 20.576], [0.344, 9.956, 24.641], [0.347, 7.148, 24.701], [0.495, 0.941, 20.636], [8.688, 8.843, 18.692], [0.347, 8.585, 23.172], [9.168, 1.116, 18.709], [7.346, 3.342, 23.178], [7.173, 7.661, 19.299], [7.348, 7.15, 24.704], [3.847, 3.337, 23.175], [0.36, 3.521, 20.933], [0.285, 2.288, 19.139], [0.348, 1.897, 24.7], [9.095, 6.002, 24.279], [5.599, 2.224, 22.89], [0.405, 6.033, 21.076], [3.787, 8.061, 18.861], [5.597, 6.001, 24.279], [9.096, 2.225, 22.887], [0.345, 4.706, 24.647], [7.598, 6.278, 17.706], [2.65, 3.286, 16.946], [3.506, 6.718, 17.18], [2.096, 7.471, 22.886], [3.846, 0.838, 20.472], [7.346, 8.591, 23.176], [9.039, 10.22, 20.477], [1.248, 10.216, 16.078], [2.356, 0.174, 17.035], [3.028, 1.407, 16.365], [9.175, 3.973, 15.961], [6.738, 1.326, 17.584], [1.952, 5.02, 16.029], [8.13, 10.404, 17.01], [5.585, 5.511, 17.08], [7.41, 8.864, 15.562], [3.416, 9.611, 17.349], [9.188, 1.381, 15.719], [0.399, 2.623, 14.54], [1.95, 8.884, 19.157], [6.853, 9.705, 12.581], [7.628, 7.488, 14.938], [10.016, 2.679, 15.768], [0.958, 7.006, 17.026], [2.224, 6.5, 16.316], [2.645, 7.256, 15.006], [0.464, 2.688, 17.014], [9.016, 6.976, 15.469], [0.507, 0.381, 13.999], [7.867, 7.554, 13.39]]}, "structure_after_r2SCAN": {"cell_angstrom": [10.5, 10.5, 30.0], "elements": "O Si O O O O O O O O O O O Si Si Si O O Si Si O O O O Si Si O Si Si O Si O Si O O O O Si O Si Si O O O Si O O O O O Si O O O O O O O Si O Si O Si O O Si Si Si Si O O O Hf O O Hf Hf O O O O O O O O O O O O Hf O O O Hf O Hf O O O O O O Hf O Hf O O Hf Hf Hf O O Hf O O O Hf Hf O O O O Hf O Hf Hf O Hf O Hf O Hf O O Hf Hf O O O Hf O O O Hf Y O P O O O O Y Y O O O O O O P P O P O O O Y O", "tags": "011001110001000011001101111100011001001110000010100101100001111000110011111211222221112122211112112122211122112122221122112121221122211222111212111111111111111111111111", "positions_angstrom": [[9.02, 7.674, 6.178], [8.476, 8.765, 12.361], [3.359, 7.62, 10.604], [6.569, 7.898, 8.787], [5.704, 0.952, 7.829], [2.56, 8.534, 12.778], [7.028, 6.1, 14.925], [2.304, 1.781, 9.898], [7.184, 9.766, 6.24], [5.627, 4.313, 5.611], [6.888, 3.154, 7.496], [10.438, 2.055, 11.376], [9.786, 10.264, 6.137], [10.114, 6.482, 6.516], [3.222, 9.884, 6.458], [6.782, 3.162, 5.868], [1.96, 3.641, 11.776], [1.575, 5.977, 13.153], [4.653, 4.762, 6.877], [9.652, 3.538, 6.152], [5.858, 6.188, 10.587], [1.169, 5.954, 10.671], [3.261, 10.345, 8.01], [5.894, 2.734, 9.846], [4.718, 5.39, 11.402], [2.532, 6.412, 9.922], [2.087, 9.758, 10.25], [1.052, 4.976, 11.998], [9.175, 4.836, 8.774], [6.327, 1.685, 5.377], [5.993, 0.391, 6.305], [6.816, 10.179, 10.078], [3.133, 9.065, 11.274], [0.166, 2.249, 6.01], [3.303, 5.57, 6.453], [10.082, 4.464, 12.479], [5.41, 5.811, 7.843], [2.508, 6.942, 6.87], [4.567, 9.757, 11.471], [6.298, 2.817, 11.405], [7.674, 8.917, 9.474], [2.224, 7.022, 8.462], [3.272, 8.268, 6.377], [9.987, 6.098, 8.108], [8.67, 9.215, 6.668], [1.891, 0.118, 5.836], [8.497, 8.346, 10.768], [4.352, 3.371, 7.714], [5.963, 1.371, 12.024], [10.084, 5.055, 5.705], [0.534, 0.724, 6.54], [9.733, 4.178, 10.089], [1.067, 7.062, 6.158], [2.134, 0.93, 12.356], [7.889, 3.074, 11.65], [8.748, 9.251, 8.29], [8.274, 3.358, 5.296], [9.363, 3.619, 7.735], [5.638, 2.512, 8.302], [5.369, 4.016, 11.992], [6.085, 10.329, 11.536], [4.143, 6.228, 12.708], [9.46, 3.363, 11.441], [4.597, 10.316, 5.737], [0.81, 0.624, 8.169], [6.348, 6.304, 9.043], [1.619, 2.084, 11.377], [2.823, 6.972, 13.298], [2.168, 0.381, 9.059], [7.698, 5.417, 9.038], [9.745, 9.55, 12.924], [3.574, 5.181, 10.234], [1.387, 7.133, 19.241], [10.092, 6.302, 18.736], [6.373, 8.748, 18.522], [2.82, 0.459, 23.869], [2.888, 10.044, 20.156], [9.864, 3.661, 18.475], [4.568, 6.858, 24.301], [4.568, 9.665, 24.241], [8.067, 9.666, 24.249], [8.07, 1.608, 24.3], [4.569, 4.415, 24.246], [7.962, 8.541, 20.647], [8.126, 3.346, 20.624], [5.951, 6.232, 18.873], [9.809, 4.462, 22.293], [2.688, 3.376, 18.42], [9.818, 7.183, 22.485], [9.818, 0.461, 23.871], [6.317, 9.71, 22.288], [6.764, 3.702, 18.429], [4.63, 3.741, 20.613], [6.241, 9.949, 20.207], [0.993, 8.503, 20.636], [2.819, 5.71, 23.874], [3.242, 6.206, 19.344], [7.764, 0.721, 20.078], [9.808, 9.71, 22.287], [2.589, 0.612, 17.963], [8.067, 4.417, 24.255], [6.318, 4.461, 22.292], [6.32, 0.46, 23.873], [5.006, 3.459, 16.262], [6.454, 4.622, 20.138], [4.589, 8.478, 20.525], [4.569, 1.606, 24.299], [1.07, 3.046, 22.773], [9.898, 5.352, 16.844], [8.094, 2.173, 18.697], [2.816, 4.457, 22.291], [8.112, 5.873, 20.341], [4.571, 8.295, 22.77], [2.82, 1.931, 22.482], [6.319, 7.182, 22.488], [2.816, 9.706, 22.286], [2.805, 4.446, 20.171], [9.829, 4.76, 20.222], [1.067, 9.665, 24.239], [1.07, 6.858, 24.299], [1.236, 0.65, 20.189], [9.233, 8.776, 18.281], [1.07, 8.294, 22.769], [9.822, 1.021, 18.374], [8.069, 3.051, 22.776], [7.947, 7.345, 18.92], [8.07, 6.859, 24.302], [4.57, 3.046, 22.773], [1.036, 3.231, 20.531], [1.01, 2.056, 18.763], [1.071, 1.606, 24.298], [9.818, 5.712, 23.876], [6.321, 1.933, 22.487], [1.127, 5.698, 20.606], [4.522, 7.778, 18.494], [6.32, 5.711, 23.877], [9.819, 1.934, 22.485], [1.068, 4.416, 24.244], [8.126, 5.892, 17.366], [3.271, 2.862, 16.503], [4.088, 6.35, 16.869], [2.819, 7.18, 22.484], [4.586, 0.539, 20.078], [8.068, 8.3, 22.773], [9.739, 9.992, 20.078], [1.803, 9.798, 15.867], [3.024, -0.158, 16.617], [3.581, 1.011, 15.744], [9.656, 3.62, 15.71], [7.289, 1.103, 17.338], [2.615, 4.672, 15.635], [8.582, 10.135, 16.66], [6.144, 5.131, 16.72], [7.964, 8.4, 15.453], [4.127, 9.326, 16.932], [9.792, 1.046, 15.442], [0.899, 2.369, 14.224], [2.667, 8.62, 18.745], [7.038, 9.539, 12.584], [8.176, 7.074, 14.726], [10.554, 2.391, 15.465], [1.514, 6.4, 17.002], [2.76, 6.107, 16.11], [2.863, 7.122, 14.939], [1.065, 2.412, 16.662], [9.537, 6.467, 15.215], [0.938, 0.026, 13.834], [8.334, 7.335, 13.195]]}, "notes_on_the_results": {"known_limit": "The melt's height was fixed by an assumed volume for each oxide, mostly near its crystal's, so the added thickness largely repeats that input, and says little about which volumes suit a glass. Also, the blank's own HfO₂ opens about two Si–O–Si bridges a cell, and leaves about four more oxygens on one Si, so a gain in bridges against the blank needn't mean that a layer makes any. "}, "run_times": ["melt and quench of 2 cells with the learned potential PET-MAD, 64 runs (168 atoms): 2,067 to 4,628 s each on 4 vCPUs (AMD EPYC, Intel Xeon).", "r²SCAN relaxation, 128 runs (168 atoms): 126 to 1,154 s each on 16 vCPUs (AMD EPYC, Intel Xeon).", "HSE06 single point, 4 runs (168 atoms): 426 to 1,003 s each on 16 vCPUs (AMD EPYC, Intel Xeon)."]}